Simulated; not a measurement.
{"formula": "ScGa3N4", "space_group": "Cm", "property": "point defect", "of": {"defect": "N on Ga's site", "site": ["Ga", "2a", 0.4974, 0, 0.4916]}, "method": {"name": "HSE06 supercell at one k-point, with the atoms relaxed from where r²SCAN left them after a search in PBEsol, and corrected for its size, with r²SCAN's changes of energy in a larger supercell of 144 atoms", "program": "VASP 6.6.1, with our DFT code for the band gap and the permittivities, and pydefect 0.10.1 for the correction", "known_error": "This sort of defect wasn't checked systematically, but donors' levels deeper than 0.1 eV were 0.3 eV from measured ones on average, and anion vacancies' 0.5 eV; those tests had no larger supercell and no relaxation in the hybrid."}, "notes": ["Only the nearest neighbours are listed, so longer bonds may be left out. An element's sites are numbered in the order in which the structure lists them.", "The remaining notes are on the crystal's structure and ground state.", "The gap in r²SCAN is typically 20 to 30% too narrow, by our tests."], "caution": "Some of these results are doubtful; see the notes after them.", "structure": {"cell": {"a": 11.922, "b": 3.263, "c": 5.664, "beta": 118.33}, "sites": [["Sc", "2a", 0, 0, 0], ["Ga", "2a", 0.2433, 0, 0.9038], ["Ga", "2a", 0.4974, 0, 0.4916], ["Ga", "2a", 0.7493, 0, 0.4161], ["N", "2a", 0.057, 0, 0.7067], ["N", "2a", 0.3067, 0, 0.3015], ["N", "2a", 0.5645, 0, 0.242], ["N", "2a", 0.8014, 0, 0.8011]], "relaxed_in": "r²SCAN", "starting_structure": "an ordered model of a disordered alloy, made by putting other elements into a structure from the Materials Project or the Crystallography Open Database and relaxing it with the learned potential PET-OMat"}, "values": {"host_band_gap_eV": 3.39, "stable_charges": [2, 1, 0, -1], "further_charges_may_be_stable": true, "transition_levels": [{"charges": "+2/+1", "above_valence_band_eV": 1.36, "below_conduction_band_eV": 2.03}, {"charges": "+1/0", "above_valence_band_eV": 1.64, "below_conduction_band_eV": 1.74}, {"charges": "0/-1", "above_valence_band_eV": 2.42, "below_conduction_band_eV": 0.97}], "capture_of_a_carrier": {"charge_before": 1, "captures": "electron", "zero_phonon_line_eV": 1.74, "relaxation_energy_eV": 1.34, "mean_phonon_energy_meV": 32, "huang_rhys_factor": 41.8, "classical_barrier_to_nonradiative_capture_eV": 0.03, "emission_peak_if_radiative_eV": null, "emission_width_at_300_K_eV": null}}, "ground_state": {"method": "r²SCAN", "program": "our DFT code", "energy_above_hull_meV_per_atom": 135, "magnetic_order": "none"}, "notes_on_the_results": {"notes": ["Charges from +2 to −2 were calculated, in a supercell of 72 atoms whose images lie 9.8 Å apart. There, at one mean-value k-point, away from Γ, VASP relaxed 81 defect structures with PBEsol, and then, with r²SCAN, the best at each charge that the defect held. A relaxation stops, often at its first step in the second functional, once it is predicted to gain under 4 meV more in the first or 8 meV in the second, and that gain is counted. One that runs out of steps may have up to 50 meV left. The size correction (after Kumagai and Oba) uses a static permittivity of 10.5 to 11.8 by axis. Each of three sites of Ga had its own search through the charges. The numbers here are for the site Ga2, on which the defect costs least in r²SCAN, to within 0.05 eV, at a charge of 0.", "VASP then relaxed the perfect cell and five of the defect's structures in HSE06, on the same lattice. The perfect cell's atoms moved by up to 0.01 Å, which gained 0.01 eV, and the defect's structures were given the same moves beforehand. The valence-band top is the perfect cell's highest level, moved by r²SCAN's step from its k-point to the true top, and the gap of 3.4 eV is HSE06's by our DFT code.", "With r²SCAN, VASP also relaxed the states that are stable or nearly so in a larger supercell, of 144 atoms whose images lie 12.4 Å apart, and corrected them likewise. That changed their energies by +0.24 eV at +2, +0.15 eV at +1, +0.33 eV at 0, +0.22 eV at −1 and +0.11 eV at −2. HSE06 wasn't run in that cell, and its energies at those charges are given the same changes. A still larger cell might move a level by up to as much again, either way.", "As the Fermi level rises through the gap, the defect's charge seems to go from +2 to +1, then 0, then −1. (+2/+1) lies 1.36 eV above the valence-band top and 2.03 eV below the conduction-band bottom. (+1/0) lies 1.64 eV above the valence-band top and 1.74 eV below the conduction-band bottom. (0/−1) lies 2.42 eV above the valence-band top and 0.97 eV below the conduction-band bottom.", "Counting from the valence-band top, the study from r²SCAN's energies, in the same gap, has (+2/+1) at 1.33 eV; (+1/0) at 1.49 eV; (0/−1) at 2.40 eV.", "At a charge of +2, it has 3 N at 1.32 to 1.36 Å, where Ga had 4 N at 1.93 to 2.00 Å, and lies 0.6 Å off the site. At a charge of +1, with one unpaired electron and 53% of the atoms' spin on one N, it has 3 N at 1.37 to 1.41 Å, where Ga had 4 N at 1.93 to 2.00 Å, and lies 0.6 Å off the site. At a charge of 0, it has 2 N at 1.31 Å, where Ga had 4 N at 1.93 to 2.00 Å, and lies 1.2 Å off the site. At a charge of −1, with one unpaired electron and 54% of the atoms' spin on one N, it has 2 N at 1.37 to 1.41 Å, where Ga had 4 N at 1.93 to 2.00 Å, and lies 1.1 Å off the site.", "The defect's own relaxation in HSE06 gained 0.06 eV at +2, 0.02 eV at +1, 0.04 eV at 0, 0.01 eV at −1 and 0.02 eV at −2.", "At a charge of +1 the defect can capture an electron from the conduction-band bottom, which frees 1.74 eV. The atoms then move, by 6.2 amu^½ Å in mass-weighted distance, and give 1.34 eV to phonons, so the emission peaks at 0.40 eV. Of that relaxation, 0.16 eV is the correction for the cell's size, mostly for the ions' polarisation beyond it. The motion and its forces are only those within the cell. By the forces that set off that motion, the phonons' mean energy is 32 meV, and so the Huang–Rhys factor is 42. That makes the band 0.49 eV wide at half its height in the cold, and 0.66 eV at 300 K. The two states' parabolas cross 0.03 eV up, which is the classical barrier to capture without light. Any error in HSE06's gap passes into these energies. Stiff modes rule the phonons' mean energy, so the Huang–Rhys factor is a lower bound. By these energies so much of what the capture frees goes to phonons that it would hardly give light, so its peak and width are only for information. In our one test, HSE06 put the emission of C in GaN 0.6 eV too low.", "The levels on the other sites are only for information, and are from r²SCAN's energies in the first supercell, counted from HSE06's valence-band top. On Ga1 it costs 0.89 eV more in mid-gap, and has (+2/+1) at 1.45 eV; (+1/0) at 1.65 eV; (0/−1) at 2.38 eV. On Ga3 it costs 0.66 eV more in mid-gap, and has (+2/+1) at 0.78 eV; (+1/0) at 1.64 eV; (0/−1) at 2.63 eV; (−1/−2) at 3.10 eV; (−2/−3) at 3.14 eV.", "The study in r²SCAN has these doubts, which the hybrid hasn't tested. A separate search, for the crystal's doping limits, found this defect lower in the first supercell, with a formation energy at the valence-band top of 3.68 eV at a charge of +3, though perhaps on another site. So a stable charge or a level may be missing or wrong here.", "HSE06 often makes so wide a gap too narrow, by a few tenths of an eV or, in the widest, by over 2 eV, so levels may lie further from one edge or both than is given, and one just inside the true gap may be missed."]}, "run_times": {"this_property": ["Our DFT code, r²SCAN single point (8 atoms, 96 k-points): 5 s on 4 vCPUs (Intel Xeon 6975P-C).", "Our DFT code, HSE06 single point with band energies (8 atoms, 108 k-points, bands at 4 k-points): 42 s on 16 vCPUs (AMD EPYC).", "Our DFT code, r²SCAN single point with band energies (8 atoms, 225 k-points, bands at 4 k-points): 8 s on 4 vCPUs (AMD EPYC 9R45).", "Our DFT code, r²SCAN DFPT Γ-point phonons, permittivity and Born charges with their ground state (8 atoms, 160 k-points, further k-points of its own for the field's response): 17 s on 16 vCPUs (AMD EPYC).", "pydefect, finite-size charge corrections, 82 runs: 2 to 3 s each on 4 vCPUs, summing to 3.2 min.", "Its runs, timed or not, include those on the perfect crystal, and the semilocal search for the defect's structures."]}}